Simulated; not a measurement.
{"formula": "MgCo2SbO6", "space_group": "R3", "property": "lattice thermal conductivity", "of": {"temperature_K": 600}, "method": {"name": "the phonons' Boltzmann equation with three-phonon, four-phonon and isotope scattering but none by spins, and wave-like tunnelling between branches, on forces from r²SCAN+U", "program": "The DFT code, phono3py 4.13 and FourPhonon 1.3, with our own scripts for the force constants", "known_error": "In our test of r²SCAN near 300 K on 44 crystals that are bonded in three dimensions, it lay typically 13% above single crystals' measured values and 50% above polycrystals', and one in ten was off by a factor of 2. None of those was a metal or a magnet, or held hydrogen."}, "notes": ["The crystal is taken as perfectly ordered, and any mixing of its elements on one kind of site, as in a solid solution, would usually lower the conductivity, and greatly if their masses differ widely.", "The conductivity is a mean over directions, for the perfect lattice as it is at 0 K, whether or not that survives to this temperature.", "The force constants were fitted to the forces in 142 randomly displaced supercells, with Born charges found by perturbation theory with PBEsol+U, on the crystal as relaxed in that, with a U of 3.32 eV on Co.", "The forces are those of the ferromagnetic state that was calculated, at 0 K. Heat that the spins carry is left out, and so is their scattering of phonons. That scattering would lower the lattice's part, above all where the spins are disordered. In our test at 300 K, MnF₂, MnO and MnTe, and NiO and Fe₂O₃ with a U, came out at 0.7 to 1.4 times their measured conductivities, but Cr₂O₃ at 3.4 times.", "The strongest bonds set the cubic forces' share, which says little of a loosely held atom.", "The carriers' medians are weighted by the heat that each mode carries, and that of the free path needn't be the product of the other two. These medians follow whichever modes still carry the heat, so more scattering can raise them.", "Branches are counted from the lowest at each wavevector.", "The phonons' mesh has 1,089 wavevectors, and a listed mode's share of the heat is that of all its equivalent wavevectors together. The modes nearest Γ also stand for the longer waves that the mesh misses, so their shares, and those of the lowest frequencies, depend on the mesh.", "Tunnelling between branches is in the conductivity, and is left out of the shares of the heat and of the medians.", "An element's sites are numbered in the order in which the structure lists them.", "The heat capacity and the diffusivity too are the vibrations' alone.", "Wavevectors q are in the reciprocal axes of the conventional cell.", "The values leave out spin–orbit coupling.", "The remaining notes are on the crystal's structure and ground state.", "In our tests on oxides, the gap in r²SCAN with a U missed measured ones by 0.5 eV on average, and was about as often too wide as too narrow.", "r²SCAN+U can choose the wrong magnetic order, or give one to a crystal that really has none."], "values": {"conductivity_W_per_m_K": 6.3, "conductivity_by_axis_W_per_m_K": {"a": 7.0, "b": 7.0, "c": 4.8}, "isotopically_pure_conductivity_W_per_m_K": 6.3, "conductivity_in_100_nm_grains_W_per_m_K": 4.3, "conductivity_by_axis_within_one_100_nm_grain_W_per_m_K": {"a": 4.8, "b": 4.8, "c": 3.3}, "frequency_below_which_heat_is_carried_in_100_nm_grains_cm-1": {"50%": 99, "90%": 210}, "percent_of_heat_by_the_lowest_three_branches_in_100_nm_grains": 86, "lattice_thermal_diffusivity_mm2_per_s": 1.7, "isochoric_heat_capacity_MJ_per_m3_K": 3.68, "heat_carriers": {"median_free_path_nm": 34, "median_speed_km_per_s": 3.8, "median_lifetime_ps": 7.4, "percent_of_heat_capacity_that_carries_half_the_heat": 0.51}, "frequency_below_which_heat_is_carried_cm-1": {"50%": 76, "90%": 163}, "percent_of_heat_by_frequency_cm-1": {"0 to 50": 22, "50 to 75": 28, "75 to 100": 15, "100 to 125": 15, "125 to 150": 8, "150 to 175": 3, "175 to 200": 2, "200 to 225": 2, "225 to 250": 1, "over 250": 5}, "percent_of_heat_by_branch": {"1": 18, "2": 42, "3": 30, "4": 1, "5": 1, "6": 1, "7 to 30": 6}, "modes_that_carry_the_most_heat": [{"branch": 3, "at": "q = (1/11, 0, 0)", "equivalent_wavevectors": 6, "frequency_cm-1": 52, "speed_km_per_s": 7.5, "lifetime_ps": 26, "percent_of_heat": 9.0}, {"branch": 2, "at": "q = (1/11, 0, 0)", "equivalent_wavevectors": 6, "frequency_cm-1": 29, "speed_km_per_s": 4.1, "lifetime_ps": 55, "percent_of_heat": 5.7}, {"branch": 2, "at": "q = (1/11, 0, 1/3)", "equivalent_wavevectors": 6, "frequency_cm-1": 43, "speed_km_per_s": 3.9, "lifetime_ps": 39, "percent_of_heat": 3.7}, {"branch": 2, "at": "q = (0, 1/11, 1/3)", "equivalent_wavevectors": 6, "frequency_cm-1": 44, "speed_km_per_s": 3.9, "lifetime_ps": 35, "percent_of_heat": 3.2}, {"branch": 3, "at": "q = (0, 0, 1/3)", "equivalent_wavevectors": 2, "frequency_cm-1": 52, "speed_km_per_s": 6.4, "lifetime_ps": 25, "percent_of_heat": 2.9}, {"branch": 1, "at": "q = (0, 1/11, 1/3)", "equivalent_wavevectors": 6, "frequency_cm-1": 40, "speed_km_per_s": 4.0, "lifetime_ps": 25, "percent_of_heat": 2.5}, {"branch": 2, "at": "q = (1/11, 1/11, 0)", "equivalent_wavevectors": 6, "frequency_cm-1": 50, "speed_km_per_s": 4.0, "lifetime_ps": 27, "percent_of_heat": 2.2}, {"branch": 3, "at": "q = (1/11, 1/11, 0)", "equivalent_wavevectors": 6, "frequency_cm-1": 89, "speed_km_per_s": 7.1, "lifetime_ps": 8.0, "percent_of_heat": 2.0}], "heat_capacity_weighted_anharmonic_linewidth_percent_of_frequency": 2.5, "cubic_forces_at_classical_thermal_displacements_percent_of_harmonic": 19, "four_phonon_percent_of_heat_carrying_phonons_scattering": 8, "tunnelling_percent_of_conductivity": 6}, "structure": {"cell": {"a": 5.066, "c": 13.924}, "sites": [["Mg", "3a", 0, 0, 0], ["Co", "3a", 0, 0, 0.2], ["Co", "3a", 0, 0, 0.7202], ["Sb", "3a", 0, 0, 0.5146], ["O", "9b", 0.0148, 0.305, 0.1126], ["O", "9b", 0.0342, 0.6883, 0.2702]], "relaxed_in": "r²SCAN+U (U = 2.3 eV on Co)", "starting_structure": "a calculated one from the Alexandria database"}, "ground_state": {"method": "r²SCAN+U", "program": "dft", "energy_above_hull_meV_per_atom": 33, "magnetic_order": "ferromagnetic"}, "notes_on_the_results": {"notes": ["The conductivity would be 8% higher without four-phonon scattering, and 1% lower in the relaxation-time approximation.", "Our own correction for the longest sound waves, which phono3py's mesh samples poorly, gives 13% of the conductivity.", "The grains' walls are taken to scatter every phonon. The conductivity in grains includes 0.38 W/(m K) of tunnelling, which was calculated again with the walls' scattering added to the modes' widths. The values by axis within one grain include tunnelling.", "Tunnelling isn't calculated again for the mean values without four-phonon scattering and with one isotope of each element, but is held at 0.38 W/(m K).", "By the fitted force constants, the lowest optical mode at Γ is 180 cm⁻¹, moving the atoms mostly along c, with 71% of its kinetic energy on Co (50% on Co2 and 21% on Co1) and 17% on O; and the lowest mode of the waves that double the cell, at q = (0, 0, 3/2), is 94 cm⁻¹, moving the atoms mostly perpendicular to c, with 46% of its kinetic energy on Sb, 31% on Co (18% on Co1 and 12% on Co2) and 23% on O (13% on O1). A mode can be low because its atoms are heavy, so these shares needn't show which atom is held most loosely.", "A separate calculation of its harmonic spectrum, by frozen waves, found no imaginary mode at its own wavevectors."]}, "run_times": {"this_property": ["Drawing of randomly displaced supercells: 2 s on 4 vCPUs (AMD EPYC).", "r²SCAN+U single point, 114 runs (spin-polarised): from 15 s (40 atoms, 9 k-points) to 1.8 min (50 atoms, 12 k-points) on 16 vCPUs (AMD EPYC), summing to 59 min.", "r²SCAN+U single point, 32 runs (spin-polarised): from 37 s to 71 s (both of those: 30 atoms, 12 k-points) on 4 vCPUs (AMD EPYC), summing to 26 min.", "PBEsol+U single point, 5 runs (10 atoms, spin-polarised): from 5 s (4×4×4 k-mesh, light settings) to 23 s (432 k-points) on 4 vCPUs (AMD EPYC), summing to 54 s.", "PBEsol+U search for the lowest filling of the orbitals, 2 runs (10 atoms, 3×3×3 k-mesh, spin-polarised, light settings): 5 to 23 s each on 4 vCPUs (AMD EPYC).", "PBEsol+U relaxation (10 atoms, 98 k-points, spin-polarised, 7 steps): 20 s on 4 vCPUs (AMD EPYC).", "PBEsol+U single point with band energies (10 atoms, 432 k-points, bands at 93 k-points, spin-polarised): 19 s on 16 vCPUs (AMD EPYC).", "PBEsol+U single point with band energies, 2 runs (10 atoms, 432 k-points, spin-polarised): 27 s (bands at 38 k-points) and 29 s (bands at 30 k-points) on 4 vCPUs (AMD EPYC).", "PBEsol+U DFPT permittivity and Born charges with their ground state (10 atoms, 162 k-points, 648-point k-mesh for the field's response in a reduced basis, 1,944-point k-mesh for the sum of the electric susceptibility, spin-polarised): 3.5 min on 16 vCPUs (AMD EPYC).", "phono3py and FourPhonon, phonon Boltzmann transport with three-phonon scattering and randomly sampled four-phonon processes, after a fit of force constants to given forces (10 atoms, 1,089 three-phonon q-points): 6.6 min on 16 vCPUs (AMD EPYC).", "Together these used 21 vCPU-hours."]}}